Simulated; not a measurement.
{"formula": "La2SiO5", "space_group": "C2/c", "property": "point defect", "of": {"defect": "Si vacancy", "site": ["Si", "4e", 0, 0.8725, 0.25]}, "method": {"name": "r²SCAN supercell at one k-point, searched from several starting structures in PBEsol, corrected for its size, and set against HSE06's band edges", "program": "VASP 6.6.1, with our DFT code for the band edges and the permittivity, and pydefect 0.10.1 for the correction"}, "notes": ["Only the nearest neighbours are listed, so longer bonds may be left out.", "The remaining notes are on the crystal's structure and ground state.", "The gap in r²SCAN is typically 20 to 30% too narrow, by our tests."], "caution": "The crystal's structure or ground state is in some doubt; see the notes after the results.", "structure": {"cell": {"a": 11.433, "b": 11.853, "c": 11.655, "beta": 98.8}, "sites": [["La", "8f", 0.0253, 0.1383, 0.4294], ["La", "8f", 0.1411, 0.3571, 0.9302], ["La", "8f", 0.1915, 0.3327, 0.2575], ["Si", "4e", 0, 0.8725, 0.25], ["Si", "8f", 0.1683, 0.4023, 0.5595], ["O", "4e", 0, 0.248, 0.25], ["O", "8f", 0.0217, 0.0514, 0.637], ["O", "8f", 0.0595, 0.3123, 0.5389], ["O", "8f", 0.1155, 0.2077, 0.7898], ["O", "8f", 0.1293, 0.4818, 0.1197], ["O", "8f", 0.1659, 0.22, 0.0767], ["O", "8f", 0.2047, 0.4439, 0.4344], ["O", "8f", 0.2159, 0.1567, 0.3661]], "relaxed_in": "r²SCAN", "starting_structure": "a calculated one from the Materials Project"}, "values": {"stable_charges": null, "transition_levels": null, "formation_energy_with_fermi_level_at_valence_band_top_eV": null, "formation_energy_with_fermi_level_in_mid_gap_eV": null}, "ground_state": {"method": "r²SCAN", "program": "our DFT code", "energy_above_hull_meV_per_atom": 76, "magnetic_order": "none"}, "notes_on_the_results": {"notes": ["Charges from +4 to −4 were calculated, in a supercell of 96 atoms whose images lie 11.4 Å apart. There, at one mean-value k-point, away from Γ, VASP relaxed 60 defect structures with PBEsol, and then, with r²SCAN, the best at each charge that the defect held. A relaxation stops, often at its first step in the second functional, once it is predicted to gain under 4 meV more in the first or 8 meV in the second, and that gain is counted. One that runs out of steps may have up to 50 meV left. The size correction (after Kumagai and Oba) uses a static permittivity of 11.6 to 15.0 by axis. Of two sites it is on the one that is lowest at a charge of −4, by 0.24 eV in PBEsol. Its other charges were started only there, and on another site its levels may differ.", "The band edges are HSE06's, by our DFT code, 5.6 eV apart. Aligned by the mean electrostatic potential, HSE06's valence-band top lies 0.71 eV below r²SCAN's, and its conduction-band bottom 0.34 eV above r²SCAN's, whose gap is 4.51 eV with the supercell's settings. Unless it is said below, a deep level stays put while those edges move, so its depth changes by that edge's shift.", "The defect's levels aren't settled, since at a charge of +2, +1, 0, −1 and −3 a run didn't finish or didn't settle, and at a charge of −2 the whole cell rearranged. Started from the same rearrangement, the perfect supercell gains nothing that matters in PBEsol, so the rearrangement is the defect's own, and reaches too far for this cell.", "The study goes on without counting those runs of the defect, so none of the numbers below is settled. As the Fermi level rises through the gap, the defect's charge goes from +2 to +1, then 0, then −1, then −2, then −4. (+2/+1) lies 1.18 eV above the valence-band top and 4.39 eV below the conduction-band bottom. (+1/0) lies 1.65 eV above the valence-band top and 3.91 eV below the conduction-band bottom. (0/−1) lies 1.76 eV above the valence-band top and 3.80 eV below the conduction-band bottom. (−1/−2) lies 2.14 eV above the valence-band top and 3.42 eV below the conduction-band bottom. (−2/−4) lies 2.79 eV above the valence-band top and 2.78 eV below the conduction-band bottom. It takes more than one electron at once (negative U), and there the charge −3 lies 0.41 eV higher.", "At a charge of −4, one La atom nearby moves 2.0 Å towards the site, and then has 5 O at 2.30 to 2.57 Å. At a charge of −2, one O atom nearby moves 1.5 Å, and then has 1 O at 1.48 Å, while 2 other O atoms move 0.8 to 1.2 Å. At a charge of −1, with one unpaired electron and 88% of the atoms' spin on two O, one O atom nearby moves 1.9 Å, into the empty site, and then has 1 O at 1.36 Å, while one other O atom moves 1.3 Å. At a charge of 0, one O atom nearby moves 1.3 Å, and then has 2 O at 1.45 Å, while one other O atom moves 0.8 Å away from the site. At a charge of +1, with one unpaired electron and 95% of the atoms' spin on four O, one O atom nearby moves 1.0 Å, and then has 1 O at 1.41 Å, while 3 other O atoms move 0.8 to 1.0 Å, and 4 atoms have between them formed 2 O–O bonds of 1.40 Å.", "Formation energy, not settled: 3.41 eV with the Fermi level in mid-gap (2.23 eV at the valence-band top and −7.72 eV at the conduction-band bottom), under the conditions of growth that favour the defect most, with a chemical potential, counted from the element at 0 K, of −7.64 eV for Si, in equilibrium with O₂ gas at 1000 K and 1 bar, solid La₄SiO₈ (structure by analogy) and solid La₂Si₂O₇ from the Materials Project. Under the conditions that favour it least, it costs 7.59 eV more. Where the energy is below zero, the defect would form until it had moved the Fermi level. These energies put the crystal 42 meV per atom above its competing phases of other formulas, so it is taken as level with them, which narrows the chemical potentials' range or fixes them.", "At a charge of −3 the defect can capture an electron from the conduction-band bottom, which frees 3.19 eV. Its luminescence isn't settled, since its levels aren't, so these numbers are only for information. The atoms then move, by 7.8 amu^½ Å in mass-weighted distance, and give 1.82 eV to phonons, so the emission peaks at 1.37 eV. Of that relaxation, 0.39 eV is the correction for the cell's size, mostly for the ions' polarisation beyond it. The motion and its forces are only those within the cell. By the forces that set off that motion, the phonons' mean energy is 53 meV, and so the Huang–Rhys factor is 35. That makes the band 0.73 eV wide at half its height in the cold, and 0.83 eV at 300 K. The two states' parabolas cross 0.26 eV up, which is the classical barrier to capture without light. Any error in HSE06's gap passes into these energies. This capture is at the level (−3/−4), 2.38 eV above the valence-band top and 3.19 eV below the conduction-band bottom. That isn't among the levels above, since the state at a charge of −3 misses being stable by 0.41 eV where it comes nearest. In that state, with one unpaired electron and 88% of the atoms' spin on two O, one O atom nearby moves 1.8 Å, and then has 1 O at 2.19 Å and 3 La at 2.34 to 2.47 Å, while one other O atom moves 1.0 Å away from the site.", "At a charge of +4, +3, +2, +1, 0, −1, −2 and −3 at least one starting structure didn't settle, or rearranged the whole cell, and is left out. At a charge of −2 or above, the vacancy's holes can bond the anions around it in many ways. So further starting structures brought those anions together, or moved one towards the empty site. The most promising new structures, if any, were also relaxed in r²SCAN, and count where it finds them clearly lower. A still lower one isn't ruled out. Much of the conduction-band bottom lies on La, whose 4f levels r²SCAN misplaces, so the defect's levels are less sure than usual.", "The remaining notes are on the crystal's structure and ground state.", "The crystal lies 76 meV per atom above another structure of this formula, one from the Materials Project in space group P2_1/c."], "on_the_method": {"known_error": "This sort of defect wasn't checked systematically, but donors' levels deeper than 0.1 eV were 0.4 eV from measured ones on average, and anion vacancies' 0.6 eV; formation energies were 0.5 eV off for Schottky and Frenkel pairs, nearly all in halides, and a like calculation of neutral oxygen vacancies was 0.8 eV off."}}, "run_times": {"this_property": ["Our DFT code, r²SCAN single point (48 atoms, 16 k-points): 11 s on 16 vCPUs (AMD EPYC).", "Our DFT code, HSE06 single point (48 atoms, 8 k-points): 3.7 min on 32 vCPUs (AMD EPYC).", "Our DFT code, r²SCAN single point with band energies (48 atoms, 30 k-points, bands at 4 k-points): 18 s on 16 vCPUs (AMD EPYC).", "Our DFT code, r²SCAN DFPT Γ-point phonons, permittivity and Born charges with their ground state (48 atoms, 16 k-points, further k-points of its own for the field's response): 2.8 min on 16 vCPUs (AMD EPYC).", "pydefect, finite-size charge corrections, 39 runs: 2 to 5 s each on 4 vCPUs, summing to 1.8 min.", "Its runs, timed or not, include those on the perfect crystal, and any on an element, but not those behind its hull of competing phases."]}}